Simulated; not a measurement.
{"formula": "CaZn2TeO6", "space_group": "R3", "property": "refractive index and optical absorption", "method": {"name": "r²SCAN by independent particles, moved to HSE06's gap, without excitons, local fields, phonons or spin–orbit coupling", "program": "dft", "known_error": "In our tests on 54 crystals with direct gaps over 1.2 eV, it missed the refractive index measured below the gap by 3% on average, while Abbe numbers were about a quarter too high, and absorption near the edge was often only half the measured."}, "notes": ["If p, d or f levels of Te form a band edge, spin–orbit coupling mixes them, which can brighten a weak or forbidden transition, though not one that parity forbids, and can shrink the spread between polarisations.", "The onsets share the error of HSE06's gap. In our tests on 31 oxides and halides of Zn, Cd, Ga, In, Ge, Sn or Sb, HSE06's gap was nearly always narrower than the measured one, by 0.55 eV on average.", "The remaining notes are on the crystal's structure and ground state.", "The gap in r²SCAN is typically 20 to 30% too narrow, by our tests."], "values": {"refractive_index_at_long_wavelengths": 1.89, "electronic_permittivity": 3.57, "refractive_index_at_589_nm": 1.92, "refractive_index_at_589_nm_by_polarisation": {"across c": 1.93, "along c": 1.9}, "birefringence_at_long_wavelengths": 0.026, "birefringence_at_589_nm": 0.027, "abbe_number": 40, "onset_of_direct_absorption_at_1_per_μm_eV": 4.61, "onset_above_band_gap_eV": 0.67, "onset_of_direct_absorption_at_10_per_μm_eV": 5.11, "direct_absorption_at_589_nm_per_μm": 0, "efficiency_of_an_ideal_solar_cell_0.5_μm_thick_by_direct_absorption_percent": 0.0}, "structure": {"cell": {"a": 5.33, "c": 14.398}, "sites": [["Ca", "3a", 0, 0, 0], ["Zn", "3a", 0, 0, 0.217], ["Zn", "3a", 0, 0, 0.7251], ["Te", "3a", 0, 0, 0.5113], ["O", "9b", 0.0284, 0.3514, 0.1081], ["O", "9b", 0.0636, 0.6894, 0.2626]], "relaxed_in": "r²SCAN", "starting_structure": "a calculated one from the Alexandria database"}, "ground_state": {"method": "r²SCAN", "program": "dft", "energy_above_hull_meV_per_atom": 67, "magnetic_order": "none"}, "notes_on_the_results": {"notes": ["Every transition is moved up by 1.22 eV, which makes the least direct gap 4.00 eV, as in HSE06. The band gap in HSE06 is 3.94 eV, and without phonons nothing is absorbed between the two.", "The transition across r²SCAN's least direct gap, at Γ, is weak: its Kane energy 2|p|²/m is 0.04 eV, as a mean over polarisations (0.07 across c and 0.00 along c). That is summed over the 2 transitions within about 0.03 eV of the lowest. The first transition at that point whose mean Kane energy is 1 eV or more lies 0.60 eV higher.", "Direct absorption that is under 1 per μm, but can still matter in a thick piece, begins at the least direct gap of 4.00 eV.", "Some polarisation reaches 1 per μm at 4.59 eV, and at 4.68 eV all of them do, a spread of 0.09 eV. By axis, it is first reached at 4.68 eV across c and 4.59 eV along c.", "Up to 11 eV, the mean ε₂, smoothed by 0.1 eV, has peaks of 1.7 at 6.3 eV, 4.5 at 9.3 eV and 4.5 at 10.1 eV."]}, "run_times": {"this_property": ["HSE06 single point with band energies (10 atoms, 98 k-points, bands at 3 k-points): 24 s on 16 vCPUs (AMD EPYC).", "r²SCAN single point with independent-particle optics (10 atoms, 162 k-points, 81-point k-mesh for the optics, 76 bands, k·p interpolation between the k-points): 33 s on 4 vCPUs (AMD EPYC).", "r²SCAN single point with independent-particle optics (10 atoms, 162 k-points, 1 k-point for the optics, 21 empty bands): 18 s on 4 vCPUs (AMD EPYC).", "Together these used 9.8 vCPU-minutes."]}}